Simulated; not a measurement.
{"formula": "Eu2SiO4", "space_group": "Pnma", "property": "Bader charges", "method": {"name": "r²SCAN, with Bader's analysis of the density", "program": "our DFT code", "known_error": "In our tests on over 100 crystals, our DFT code's and VASP's mean charges of an element differed by 0.01 e in the median, and by about 0.3 e at most, in perchlorates, where our DFT code's match a calculation with all the electrons."}, "notes": ["A Bader charge is not an oxidation state: in a salt it's usually smaller, and in an alloy it also counts how the atoms share the space.", "Our own script averages the atoms' charges, and gives any maximum of the density on a bond between two like atoms of a non-metal or metalloid to those atoms.", "The remaining notes are on the crystal's structure and ground state.", "r²SCAN can make the volume of a compound of divalent Eu 5% too small.", "r²SCAN puts europium's filled 4f states too high, so the real gap may be much wider than r²SCAN's.", "r²SCAN can choose the wrong magnetic order, or give one to a crystal that really has none."], "caution": "The crystal's structure or ground state is in some doubt; see the notes after the results.", "structure": {"cell": {"a": 7.063, "b": 5.543, "c": 9.822}, "sites": [["Eu", "4c", 0.0073, 0.25, 0.1965], ["Eu", "4c", 0.3462, 0.25, 0.927], ["Si", "4c", 0.278, 0.25, 0.5779], ["O", "4c", 0.0072, 0.25, 0.9226], ["O", "4c", 0.1901, 0.25, 0.4225], ["O", "8d", 0.1931, 0.0092, 0.6506]], "relaxed_in": "r²SCAN", "starting_structure": "a calculated one from the Materials Project"}, "values": {"mean_charges_e": {"Eu": 1.6, "Si": 3.29, "O": -1.62}, "mean_basin_volumes_Å3": {"Eu": 17.8, "Si": 2.7, "O": 14.4}}, "ground_state": {"method": "r²SCAN", "program": "our DFT code", "energy_above_hull_meV_per_atom": 10, "magnetic_order": "ferromagnetic"}, "notes_on_the_results": {"notes": ["The remaining notes are on the crystal's structure and ground state.", "The crystal lies 10 meV per atom above another structure of this formula, one from the Materials Project in space group P2_1/c."]}, "run_times": {"this_property": ["Our DFT code, r²SCAN single point with Bader charges (28 atoms, 108 k-points, spin-polarised): 78 s on 16 vCPUs (AMD EPYC)."]}}